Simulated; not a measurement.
{"formula": "Ca2Cu5Al5", "space_group": "Pmmm", "property": "relaxed structure and formation energy", "method": {"name": "r²SCAN", "program": "dft", "known_error": "On alloys and other crystals with few anions or none in our tests, it missed measured formation enthalpies by 0.05 eV per atom and volumes by 1.5% on average. Its competing phases and elements may have used any of our builds. Put on one zero, their energies agreed within 0.13 meV per atom in nine of ten, but about one magnetic run in fifty ended in another state."}, "notes": ["A learned potential took the relaxation's first steps, and DFT finished it. No distortion of lower symmetry was looked for, except any that an order of spins or orbitals brings, so the crystal may be unstable against one.", "The hull is built from a list of measured and predicted phases of these elements, in the same method. Most of those were relaxed by a learned potential and then loosely by DFT, which in a few left the potential's cell as it was.", "In our tests the cohesive energies of 22 transition metals missed by 0.4 eV per atom on average, and a compound carries its elements' errors in proportion.", "The states at the Fermi level are averaged over about 0.1 eV.", "A label such as Ca1 counts that element's sites, in the structure's order.", "The formation energy is relative to fcc Ca, fcc Cu and fcc Al.", "Our list of phases has no other structure of this formula, so none was compared."], "structure": {"cell": {"a": 4.078, "b": 5.324, "c": 9.104}, "sites": [["Ca", "1a", 0, 0, 0], ["Ca", "1g", 0, 0.5, 0.5], ["Cu", "1d", 0.5, 0, 0.5], ["Cu", "2q", 0, 0, 0.3389], ["Cu", "2r", 0, 0.5, 0.1679], ["Al", "1f", 0.5, 0.5, 0], ["Al", "4v", 0.5, 0.2498, 0.2603]], "relaxed_in": "r²SCAN", "before_relaxation": {"source": "a guess, made by putting other elements into another crystal's structure, and relaxing or resizing it with learned potentials", "space_group": "Pmmm", "cell": {"a": 4.092, "b": 5.331, "c": 9.059}, "sites": [["Ca", "1a", 0, 0, 0], ["Ca", "1g", 0, 0.5, 0.5], ["Cu", "1d", 0.5, 0, 0.5], ["Cu", "2q", 0, 0, 0.3379], ["Cu", "2r", 0, 0.5, 0.1668], ["Al", "1f", 0.5, 0.5, 0], ["Al", "4v", 0.5, 0.2495, 0.2613]]}}, "values": {"formation_energy_eV_per_atom": -0.333, "energy_above_hull_meV_per_atom": 6, "cohesive_energy_eV_per_atom": 3.8, "band_gap_eV": 0.0, "states_at_fermi_level_per_eV_per_atom": 0.36, "unenhanced_sommerfeld_coefficient_mJ_per_K2_per_mol_of_atoms": 0.84, "density_g_per_cm3": 4.48, "volume_Å3_per_atom": 16.48, "magnetic_order": "none", "dimensions_of_bonding": 3, "is_polar": false, "nearest_neighbours_Å": {"Cu–Cu": 2.51, "Cu–Al": 2.54, "Ca–Cu": 3.02}, "neighbours": {"Ca1": "6 Cu (4 at 3.07 and 2 at 3.09 Å) and 12 Al (4 at 3.35 and 8 at 3.40 Å)", "Ca2": "10 Cu (2 at 3.02, 4 at 3.04 and 4 at 3.35 Å) and 8 Al at 3.27 Å", "Cu1": "4 Cu at 2.51 Å, 4 Al at 2.56 Å and 4 Ca at 3.35 Å [icosahedron]", "Cu2": "5 Cu (2 at 2.51, 1 at 2.93 and 2 at 3.08 Å), 4 Al at 2.54 Å and 3 Ca (2 at 3.04 and 1 at 3.09 Å)", "Cu3": "6 Al (2 at 2.55 and 4 at 2.58 Å), 3 Ca (1 at 3.02 and 2 at 3.07 Å) and 3 Cu (1 at 3.06 and 2 at 3.08 Å)", "Al1": "4 Cu at 2.55 Å, 4 Al at 2.72 Å and 4 Ca at 3.35 Å [icosahedron]", "Al2": "5 Cu (2 at 2.54, 1 at 2.56 and 2 at 2.58 Å), 3 Al (2 at 2.66 and 1 at 2.72 Å) and 4 Ca (2 at 3.27 and 2 at 3.40 Å) [icosahedron]"}, "lowest_mixture_of_other_formulas": [{"formula": "CaCu6Al5", "space_group": "Fddd", "share_of_atoms": 0.5, "formation_energy_eV_per_atom": -0.342, "structure_is_by_analogy": true}, {"formula": "CaCuAl2", "space_group": "Cmcm", "share_of_atoms": 0.333, "formation_energy_eV_per_atom": -0.362, "structure_is_by_analogy": true}, {"formula": "CaCu2Al", "space_group": "P6_3/mmc", "share_of_atoms": 0.167, "formation_energy_eV_per_atom": -0.279, "structure_is_from": "Alexandria"}], "energy_above_that_mixture_meV_per_atom": 6}, "notes_on_the_results": {"notes": ["The relaxed crystal is itself among the listed phases, one built by analogy with a form of Tm₂Cu₅Al₅.", "No lower state came from starting with parallel spins."]}, "run_times": {"relaxation_and_ground_state": ["The learned potential PET-MAD, first guess at the structure, which DFT may not use (12 atoms): 9 s on 4 vCPUs (Intel Xeon).", "r²SCAN single point, 5 runs (12 atoms): from 10 s (168 k-points, light settings) to 21 s (432 k-points) on 4 vCPUs (AMD EPYC), summing to 80 s.", "r²SCAN relaxation (12 atoms, 180 k-points, 5 steps): 9 s on 16 vCPUs (AMD EPYC).", "r²SCAN single point with band energies (12 atoms, 210 k-points, bands at 225 k-points): 12 s on 16 vCPUs (AMD EPYC).", "Together these used 12 vCPU-minutes."]}}